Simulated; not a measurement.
{"formula": "Y4Pt", "space_group": "I4/m", "property": "magnetic moments under pressure", "method": {"name": "r²SCAN, from cells of slightly less and more volume with the shape and atoms relaxed, at 0 K", "program": "dft", "known_error": "In our tests of r²SCAN on three strongly magnetic metals, the net moment's fall with pressure was within 12% of the measured one in two of them, but three times too small in YFe₂, and in 29 crystals whose d ln m/d ln V was 1 or more, another meta-GGA found no magnetic order in half, and typically differed by a factor of two in the rest."}, "notes": ["The values leave out spin–orbit coupling.", "The remaining notes are on the crystal's structure and ground state.", "r²SCAN can give a metal moments that are too large, or that the real one lacks, and can choose the wrong order."], "values": {"log_moment_slope_with_log_volume": -0.07, "hydrostatic_bulk_modulus_GPa": 52.3}, "structure": {"cell": {"a": 8.889, "c": 3.615}, "sites": [["Y", "8h", 0.242, 0.4274, 0], ["Pt", "2a", 0, 0, 0]], "relaxed_in": "r²SCAN", "starting_structure": "a calculated one from the Alexandria database"}, "ground_state": {"method": "r²SCAN", "program": "dft", "energy_above_hull_meV_per_atom": 75, "magnetic_order": "antiferromagnetic"}, "notes_on_the_results": {"notes": ["With 2% less and more volume (steps of 0.02 in ln V), and the shape and atoms relaxed, in the same magnetic order, the pressure changes by +1.09 and −1.01 GPa, which is a bulk modulus of 52.3 GPa. Each 1% of volume changes a by 0.41% and c by 0.18%.", "The integral of the spin density's size, which is 0.41 μB per atom, changes by +0.09% when squeezed and by −0.20% when stretched, so d ln m/d ln V is −0.07."]}, "run_times": {"this_property": ["r²SCAN relaxation in a fixed cell, 5 runs (10 atoms, 288 k-points, spin-polarised): from 27 s to 44 s (both of those: 2 steps) on 16 vCPUs (Intel Xeon), summing to 3.0 min."]}}